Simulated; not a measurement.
{"material": "amorphous Sm₀.₉Sc₀.₁O₁.₅ on 4H-SiC", "family": "amorphous insulators on GaN and silicon carbide", "design": {"channel": "4H-SiC", "host": "Sm", "guest": "Sc", "share": 0.1, "nitrogen": 0}, "what": "one cell of amorphous Sm₀.₉Sc₀.₁O₁.₅", "formula": "Sc4Sm34O57", "method": "Quenched from the melt with the learned potential PET-MAD, which also gave the vibrations, and relaxed with its cell in r²SCAN (our DFT code). The gap with vibrations is from one snapshot, so its difference from the gap at rest is noisy. A gap is at Γ. It passes over one filled level for every 20 anions, and up to as many empty ones that are spread over fewer than ten atoms. The optical permittivity is from r²SCAN in VASP.", "check_against_measurements": {"summary": "Barriers for holes were compared with 18 photoemission values from three groups, mostly of simple oxides on GaN. A change of insulator within one group's values was 0.63 eV off, against 1.03 eV for predicting no change, but among the metal oxides alone it was hardly better than predicting no change. Barriers for electrons failed the same check (1.6 eV off, no better than no change), and oxynitrides, the interface's own dipole and the other properties are unchecked.", "properties": {"barrier for holes": {"bar": "missed, with an error in a change of 0.63 eV, where 0.5 was allowed and predicting no change gives 1.03", "least_change_taken_as_resolved": "0.65 eV"}}, "failed": {"barrier for electrons": "an error in a change of 1.63 eV, against a bar of 0.50 and 1.60 for predicting no change"}}, "known_limit": "Against 12 measured cases on GaN and SiC, ten of this method's conduction edges were within about 0.8 eV, as often high as low. MgO's was about 3 eV too low, and that of an oxide of Al and Ti 1.5 eV too high. So a change in the barrier for electrons between insulators was no better than predicting none. Where our DFT code holds a lanthanide's 4f shell in the core, it uses pslibrary's PAW files with an added f projector. That projector was set by agreement with VASP, so a repeat in VASP isn't wholly independent.", "caveats": ["The learned potential treated Sm as Y. DFT has Sm with its 4f shell in the core, so the edges leave out any 4f levels.", "By our own rule, a cell is partly crystallised if its cations' strongest Bragg peak is over half a perfect crystal's. Glassy ones have 0.15 to 0.4 of it, and some lie between.", "The hybrid's gaps of these glasses can miss those of real films by about 2 eV either way. Silica's is 9.9 eV against a measured 8.9 (Afanas'ev and Stesmans, 2000), and MgO's barriers on GaN are 2.3 eV for holes and 0.1 for electrons, against a measured 1.2 and 2.8 (Supardan and colleagues, 2019)."], "quench_ps": 13.8, "partly_crystallised": true, "density_g_cm3": 6.588, "optical_permittivity_zz": 3.946, "gap_ev": {"r2scan": 3.542, "hse06": 4.53, "dielectric_dependent_pbe0": 5.289, "dielectric_dependent_pbe0_with_vibrations": 5.053}, "cations": {"Sc": {"anions_around": 5.75, "median_bond_angstrom": 2.08}, "Sm": {"anions_around": 5.794, "median_bond_angstrom": 2.334}}, "largest_force_left_ev_angstrom": 0.03, "structure_from_learned_potential": {"lattice_angstrom": [[11.326, 0.0, 0.0], [0.0, 11.326, 0.0], [0.0, 0.0, 11.326]], "sites_fractional": [["Sm", 0.8317, 0.8456, 0.133], ["O", 0.541, 0.6036, 0.1312], ["Sm", 0.14, 0.5235, 0.9329], ["Sm", 0.0312, 0.599, 0.2488], ["O", 0.7576, 0.019, 0.8239], ["Sm", 0.8321, 0.6528, 0.529], ["Sm", 0.3432, 0.9459, 0.9513], ["O", 0.9884, 0.9399, 0.0484], ["O", 0.1824, 0.8951, 0.8481], ["Sm", 0.9285, 0.311, 0.7777], ["O", 0.1382, 0.4795, 0.3725], ["O", 0.4767, 0.8591, 0.4081], ["O", 0.5166, 0.2855, 0.7936], ["Sm", 0.2774, 0.1313, 0.4294], ["O", 0.3239, 0.0083, 0.6003], ["Sm", 0.9999, 0.3558, 0.4338], ["O", 0.3155, 0.4745, 0.5817], ["Sc", 0.1915, 0.3849, 0.6752], ["O", 0.033, 0.6976, 0.5423], ["O", 0.2153, 0.6743, 0.0424], ["O", 0.5783, 0.4005, 0.2774], ["Sm", 0.167, 0.0601, 0.7321], ["O", 0.536, 0.0067, 0.9568], ["Sm", 0.4059, 0.6677, 0.0214], ["Sm", 0.821, 0.1189, 0.2736], ["Sm", 0.5527, 0.7036, 0.2945], ["O", 0.217, 0.9303, 0.1037], ["Sm", 0.1092, 0.754, 0.7147], ["O", 0.3284, 0.1105, 0.8454], ["O", 0.0478, 0.9377, 0.6267], ["O", 0.4375, 0.7774, 0.8577], ["Sm", 0.4761, 0.466, 0.4617], ["O", 0.1818, 0.3374, 0.8475], ["O", 0.3646, 0.5021, 0.9173], ["Sm", 0.8394, 0.6195, 0.8916], ["O", 0.753, 0.0306, 0.0947], ["O", 0.3245, 0.2736, 0.1148], ["O", 0.8186, 0.2533, 0.9422], ["Sm", 0.3061, 0.8699, 0.272], ["Sm", 0.4278, 0.8533, 0.5904], ["O", 0.9553, 0.456, 0.9101], ["O", 0.2856, 0.7339, 0.6237], ["Sc", 0.7086, 0.2295, 0.5269], ["O", 0.6058, 0.892, 0.6495], ["O", 0.0886, 0.4505, 0.1291], ["Sc", 0.7375, 0.4502, 0.3446], ["O", 0.6514, 0.3944, 0.5147], ["O", 0.6836, 0.499, 0.903], ["Sm", 0.2202, 0.6207, 0.4726], ["O", 0.0206, 0.7027, 0.8761], ["O", 0.566, 0.1264, 0.5451], ["O", 0.8285, 0.8473, 0.5205], ["Sm", 0.6256, 0.8711, 0.8463], ["O", 0.1462, 0.7415, 0.3282], ["O", 0.4418, 0.8307, 0.1353], ["O", 0.9609, 0.7073, 0.1124], ["O", 0.527, 0.5648, 0.641], ["Sm", 0.6431, 0.1778, 0.9002], ["O", 0.7619, 0.2704, 0.6933], ["Sm", 0.3718, 0.596, 0.7379], ["O", 0.9041, 0.5266, 0.389], ["O", 0.2524, 0.2227, 0.6151], ["O", 0.6804, 0.8544, 0.2629], ["O", 0.6329, 0.1041, 0.3009], ["Sm", 0.6266, 0.447, 0.0784], ["Sm", 0.089, 0.0466, 0.1969], ["O", 0.9862, 0.1222, 0.7841], ["Sm", 0.6575, 0.9524, 0.4552], ["Sm", 0.9237, 0.3585, 0.0746], ["O", 0.391, 0.6193, 0.375], ["Sm", 0.0251, 0.8703, 0.4402], ["O", 0.0267, 0.3601, 0.6182], ["Sm", 0.4293, 0.1614, 0.6725], ["Sm", 0.36, 0.2993, 0.9322], ["O", 0.6756, 0.6114, 0.4052], ["O", 0.8093, 0.0814, 0.4938], ["Sm", 0.2237, 0.361, 0.2462], ["O", 0.5554, 0.2648, 0.0478], ["O", 0.7971, 0.4596, 0.1671], ["O", 0.3891, 0.0578, 0.2687], ["O", 0.7468, 0.7789, 0.9613], ["O", 0.8266, 0.2888, 0.376], ["O", 0.1218, 0.2227, 0.3337], ["Sm", 0.5705, 0.9795, 0.1603], ["O", 0.1749, 0.5629, 0.7474], ["O", 0.8057, 0.5803, 0.7032], ["O", 0.935, 0.9591, 0.2852], ["Sm", 0.8638, 0.0016, 0.6582], ["Sm", 0.8934, 0.074, 0.9607], ["Sc", 0.094, 0.8028, 0.0076], ["O", 0.1723, 0.9813, 0.367], ["Sm", 0.4861, 0.2337, 0.2371], ["O", 0.3676, 0.3044, 0.3748], ["O", 0.959, 0.1773, 0.1329], ["Sm", 0.6551, 0.449, 0.7167]]}, "structure_after_r2scan": {"lattice_angstrom": [[11.752, -0.28, 0.093], [-0.28, 11.706, -0.146], [0.093, -0.146, 11.376]], "sites_fractional": [["Sm", 0.8331, 0.8414, 0.1363], ["O", 0.5439, 0.607, 0.1237], ["Sm", 0.1423, 0.5257, 0.9335], ["Sm", 0.0285, 0.599, 0.253], ["O", 0.7573, 0.0174, 0.8202], ["Sm", 0.829, 0.6544, 0.5308], ["Sm", 0.3459, 0.9495, 0.9462], ["O", 0.9917, 0.937, 0.0425], ["O", 0.1878, 0.9028, 0.8407], ["Sm", 0.923, 0.3105, 0.7786], ["O", 0.1285, 0.4836, 0.3777], ["O", 0.4671, 0.8493, 0.4132], ["O", 0.5187, 0.2974, 0.7913], ["Sm", 0.2664, 0.1378, 0.4277], ["O", 0.3145, 0.0238, 0.5918], ["Sm", 0.9938, 0.3557, 0.4344], ["O", 0.3155, 0.4758, 0.5794], ["Sc", 0.1897, 0.3888, 0.6738], ["O", 0.0279, 0.7006, 0.5408], ["O", 0.2147, 0.6827, 0.0452], ["O", 0.5796, 0.3993, 0.2777], ["Sm", 0.1668, 0.0696, 0.7333], ["O", 0.5423, 0.0062, 0.9556], ["Sm", 0.404, 0.6726, 0.0236], ["Sm", 0.8213, 0.1141, 0.277], ["Sm", 0.549, 0.6968, 0.2981], ["O", 0.2174, 0.9299, 0.0993], ["Sm", 0.1136, 0.7561, 0.7135], ["O", 0.3401, 0.1167, 0.8378], ["O", 0.049, 0.9427, 0.6254], ["O", 0.4362, 0.7816, 0.858], ["Sm", 0.48, 0.463, 0.4616], ["O", 0.1865, 0.3403, 0.8431], ["O", 0.3613, 0.5068, 0.916], ["Sm", 0.8478, 0.6176, 0.8952], ["O", 0.7574, 0.0179, 0.0996], ["O", 0.3225, 0.2734, 0.1171], ["O", 0.8155, 0.2464, 0.9462], ["Sm", 0.3036, 0.8739, 0.2723], ["Sm", 0.4219, 0.8767, 0.5995], ["O", 0.9587, 0.4538, 0.9151], ["O", 0.2917, 0.7387, 0.6247], ["Sc", 0.7033, 0.2203, 0.5249], ["O", 0.6066, 0.878, 0.648], ["O", 0.0905, 0.4524, 0.134], ["Sc", 0.7351, 0.4429, 0.3488], ["O", 0.6444, 0.3765, 0.5146], ["O", 0.7036, 0.483, 0.9056], ["Sm", 0.2275, 0.6216, 0.4708], ["O", 0.0325, 0.6989, 0.8806], ["O", 0.5694, 0.1092, 0.5596], ["O", 0.8298, 0.8494, 0.5204], ["Sm", 0.6299, 0.8664, 0.8463], ["O", 0.1513, 0.7414, 0.3316], ["O", 0.4425, 0.8301, 0.14], ["O", 0.9664, 0.7106, 0.1145], ["O", 0.5302, 0.5535, 0.6443], ["Sm", 0.6408, 0.1791, 0.8877], ["O", 0.7567, 0.2632, 0.6915], ["Sm", 0.3753, 0.6011, 0.7356], ["O", 0.8961, 0.5228, 0.393], ["O", 0.2446, 0.231, 0.6154], ["O", 0.6775, 0.8537, 0.2695], ["O", 0.6317, 0.1071, 0.3035], ["Sm", 0.6272, 0.4479, 0.0809], ["Sm", 0.0897, 0.0509, 0.1897], ["O", 0.9848, 0.1278, 0.7822], ["Sm", 0.6597, 0.9415, 0.4611], ["Sm", 0.9209, 0.3568, 0.0811], ["O", 0.3845, 0.5943, 0.3571], ["Sm", 0.0254, 0.8695, 0.4379], ["O", 0.029, 0.36, 0.6201], ["Sm", 0.4253, 0.1837, 0.6604], ["Sm", 0.361, 0.3054, 0.9309], ["O", 0.6679, 0.5995, 0.4077], ["O", 0.8062, 0.0834, 0.4906], ["Sm", 0.2327, 0.3749, 0.2524], ["O", 0.5513, 0.2659, 0.0416], ["O", 0.7956, 0.4593, 0.1741], ["O", 0.387, 0.0575, 0.2722], ["O", 0.7541, 0.7767, 0.9575], ["O", 0.8177, 0.2889, 0.3764], ["O", 0.1226, 0.2322, 0.3315], ["Sm", 0.574, 0.9771, 0.1625], ["O", 0.1773, 0.5635, 0.7414], ["O", 0.8077, 0.5809, 0.7054], ["O", 0.9364, 0.9597, 0.283], ["Sm", 0.8673, 0.0068, 0.6545], ["Sm", 0.8912, 0.0698, 0.9608], ["Sc", 0.0952, 0.8019, 0.0143], ["O", 0.1649, 0.9856, 0.3582], ["Sm", 0.4848, 0.2292, 0.2335], ["O", 0.3705, 0.3026, 0.3779], ["O", 0.9565, 0.1756, 0.1319], ["Sm", 0.6553, 0.4431, 0.7172]]}, "run_times": ["r²SCAN and HSE06 on the channel's crystal in our DFT code (8 atoms): 8 s on 16 vCPUs (Intel Xeon).", "melt, quench and vibrations of the glass with PET-MAD, 6 runs (95 atoms): 915 to 1,081 s each on 4 vCPUs (AMD EPYC, Intel Xeon).", "r²SCAN relaxation of the glass in our DFT code, 6 runs (95 atoms): 139 to 504 s each on 16 vCPUs (Intel Xeon).", "levels of the glass in our DFT code, once with HSE06 and twice with dielectric-dependent PBE0, 6 runs (95 atoms): 301 to 598 s each on 16 vCPUs (AMD EPYC, Intel Xeon).", "melt and quench of the insulator on the channel with PET-MAD, 10 runs (270 atoms): 989 to 1,342 s each on 16 vCPUs (AMD EPYC).", "r²SCAN relaxation of the stack in our DFT code, 10 runs (366 atoms): 216 to 418 s each on 16 vCPUs (AMD EPYC, Intel Xeon)."]}